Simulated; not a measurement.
{"series": "IrF6* → IrF5* + F*, on the clean faces of conductors", "what_changes": "the face", "about": "These values are gathered from the members' own records, and the series may have further members that aren't given here. A pair of members is compared in the methods that have both. The methods disagree on it if two put it in opposite orders, each by more than any stated margin, and it's otherwise too close to tell if one is within that margin. Signs are counted likewise. A percentage is null where the mean size is within the margin. Agreement between methods doesn't show that they're right.", "quantities": [{"quantity": "the reaction's energy, in eV", "methods_and_checks": ["Plane-wave PAW DFT. rev-vdW-DF2 made the structures and vibrations, from starts that learned potentials proposed, and r²SCAN+rVV10, optB88-vdW and RPBE are single points on those structures. optB88-vdW is close kin to rev-vdW-DF2, so their agreement shows little, and RPBE has no dispersion, so it binds large fragments too weakly. A star marks what is adsorbed. Each fragment is alone in its cell on a clean face, where a film that grows is crowded and rough. Energies are electronic, with no zero-point energy unless they say so. Against 9 binding energies of H, O and small molecules on Ru, Rh and Ir, derived from measurements, the mean absolute error was 0.33 eV (29% of the mean size) in rev-vdW-DF2, 0.49 (43%) in r²SCAN+rVV10, 0.33 (29%) in optB88-vdW and 0.29 (25%) in RPBE. In rev-vdW-DF2, all of them were too strong. RPBE's error is mostly that of NH₃ and two alkanes, which it binds too weakly or not at all. In rev-vdW-DF2, 7 differences between them of over 0.2 eV (0.61 on average) were 25% off, and 100% had the right sign. So rev-vdW-DF2 missed our pass mark (0.2 eV and 25%, with differences under 50% off and 85% right in sign). Trends between faces are barely tested. No measured case had a halogen, a precursor or a large ligand, or was on Mo or a compound. In all 26 whole reactions that were checked against tabulated enthalpies (of metal halides, carbonyls and RuO₄), all four methods put the way from the gaseous precursor to the film too far uphill, by a mean 1.6 to 1.9 eV a molecule (47% to 57% of the mean size). Their spread doesn't show this error, and how it's shared among the steps is unknown."], "members": [{"member": "Ir(100)", "rev-vdW-DF2": -1.43, "r²SCAN+rVV10": -1.65, "optB88-vdW": -1.35, "RPBE": -1.24}, {"member": "Ir(111)", "note": "IrF6* is taken as it lands from the gas, with no full bond from its Ir to the slab. A form with one may be much lower, and may be the one in which it lands on another face.", "rev-vdW-DF2": -0.72, "r²SCAN+rVV10": -0.82, "optB88-vdW": -0.66, "RPBE": -0.29}, {"member": "Ir(211)", "rev-vdW-DF2": -1.56, "r²SCAN+rVV10": -1.84, "optB88-vdW": -1.53, "RPBE": -1.09}, {"member": "IrAl(110)", "note": "IrF6* is taken as it lands from the gas, with no full bond from its Ir to the slab. A form with one may be much lower, and may be the one in which it lands on another face. IrF6* moves an atom of the slab by 1.48 Å, so it doesn't simply lie on the face as that was cut.", "rev-vdW-DF2": -2.09, "r²SCAN+rVV10": -1.87, "optB88-vdW": -2.06, "RPBE": -2.32}, {"member": "IrSi(011)", "note": "IrF6* is taken as it lands from the gas, with no full bond from its Ir to the slab. A form with one may be much lower, and may be the one in which it lands on another face.", "rev-vdW-DF2": -2.66, "r²SCAN+rVV10": -2.9, "optB88-vdW": -2.6, "RPBE": -2.27}], "agreement": {"margin": 0.05, "all methods but RPBE": {"on_each_member's_sign": {"agree": 5, "disagree": 0}, "on_each_pair's_order": {"agree": 9, "disagree": 0, "too_close_to_tell": 1}}, "all methods": {"on_each_member's_sign": {"agree": 5, "disagree": 0}, "on_each_pair's_order": {"agree": 7, "disagree": 1, "too_close_to_tell": 2}}, "r²SCAN+rVV10 against rev-vdW-DF2": {"on_each_member's_sign": {"agree": 5, "disagree": 0}, "on_each_pair's_order": {"agree": 9, "disagree": 0, "too_close_to_tell": 1}, "mean_difference": -0.124, "mean_absolute_difference_as_percent_of_the_mean_size": 12.5, "mean_absolute_difference_in_changes_between_members_as_percent_of_their_mean_size": 25.1}, "optB88-vdW against rev-vdW-DF2": {"on_each_member's_sign": {"agree": 5, "disagree": 0}, "on_each_pair's_order": {"agree": 10, "disagree": 0}, "mean_difference": 0.052, "mean_absolute_difference_as_percent_of_the_mean_size": 3.1, "mean_absolute_difference_in_changes_between_members_as_percent_of_their_mean_size": 2.9}, "RPBE against rev-vdW-DF2": {"on_each_member's_sign": {"agree": 5, "disagree": 0}, "on_each_pair's_order": {"agree": 8, "disagree": 1, "too_close_to_tell": 1}, "mean_difference": 0.25, "mean_absolute_difference_as_percent_of_the_mean_size": 20.2, "mean_absolute_difference_in_changes_between_members_as_percent_of_their_mean_size": 36.1}}}, {"quantity": "the barrier, as the rise from the reactants to the highest of them, the top and the products, in eV", "methods_and_checks": ["Plane-wave PAW DFT. rev-vdW-DF2 made the structures and vibrations, from starts that learned potentials proposed, and r²SCAN+rVV10, optB88-vdW and RPBE are single points on those structures. optB88-vdW is close kin to rev-vdW-DF2, so their agreement shows little, and RPBE has no dispersion, so it binds large fragments too weakly. A star marks what is adsorbed. Each fragment is alone in its cell on a clean face, where a film that grows is crowded and rough. Energies are electronic, with no zero-point energy unless they say so. Against 15 barriers of small molecules on Ru, Rh, Ir and NiAl, derived from measurements (three are those of functionals that match molecular beams, one of them RPBE), the mean absolute error was 0.41 eV (46% of the mean size) in rev-vdW-DF2, 0.50 (55%) in r²SCAN+rVV10, 0.35 (39%) in optB88-vdW and 0.16 (18%) in RPBE. On average rev-vdW-DF2 put the 7 from the gas 0.56 eV (77%) too low, the 5 splittings on the surface 0.29 eV (31%) too low and the 3 recombinations 0.28 eV (22%) too high. In rev-vdW-DF2, 29 differences between them of over 0.2 eV (0.87 on average) were 58% off, and 86% had the right sign. So rev-vdW-DF2 missed our pass mark (0.2 eV and 25%, with differences under 50% off and 85% right in sign). RPBE met it. Trends between faces are barely tested. No measured case had a halogen, a precursor or a large ligand, or was on Mo or a silicide. In all 26 whole reactions that were checked against tabulated enthalpies (of metal halides, carbonyls and RuO₄), all four methods put the way from the gaseous precursor to the film too far uphill, by a mean 1.6 to 1.9 eV a molecule (47% to 57% of the mean size). Their spread doesn't show this error, and how it's shared among the steps is unknown."], "members": [{"member": "Ir(100)", "rev-vdW-DF2": 0.07, "r²SCAN+rVV10": 0.1, "optB88-vdW": 0.07, "RPBE": 0.04}, {"member": "Ir(111)", "note": "IrF6* is taken as it lands from the gas, with no full bond from its Ir to the slab. A form with one may be much lower, and may be the one in which it lands on another face.", "rev-vdW-DF2": 0.17, "r²SCAN+rVV10": 0.16, "optB88-vdW": 0.18, "RPBE": 0.47}, {"member": "Ir(211)", "rev-vdW-DF2": 0.0, "r²SCAN+rVV10": 0.0, "optB88-vdW": 0.0, "RPBE": 0.03}, {"member": "IrAl(110)", "note": "IrF6* is taken as it lands from the gas, with no full bond from its Ir to the slab. A form with one may be much lower, and may be the one in which it lands on another face. IrF6* moves an atom of the slab by 1.48 Å, so it doesn't simply lie on the face as that was cut. The top moves an atom of the slab by 1.42 Å, so it doesn't simply lie on the face as that was cut. On PET-MAD the molecule broke as it landed in 62 of 112 tries, so it probably also has a faster way to split than this one.", "rev-vdW-DF2": 0.02, "r²SCAN+rVV10": 0.04, "optB88-vdW": 0.03, "RPBE": 0.0}, {"member": "IrSi(011)", "note": "The saddle's mode hardly changes the reacting Ir–F distance, so it's mainly another motion, such as a turn, a slide or an approach to the slab. IrF6* is taken as it lands from the gas, with no full bond from its Ir to the slab. A form with one may be much lower, and may be the one in which it lands on another face. On PET-MAD the molecule broke as it landed in 21 of 112 tries, so it probably also has a faster way to split than this one.", "rev-vdW-DF2": 0.15, "r²SCAN+rVV10": 0.21, "optB88-vdW": 0.15, "RPBE": 0.3}], "agreement": {"margin": 0.05, "all methods but RPBE": {"on_each_member's_sign": {"agree": 3, "disagree": 0, "too_close_to_tell": 2}, "on_each_pair's_order": {"agree": 7, "disagree": 0, "too_close_to_tell": 3}}, "all methods": {"on_each_member's_sign": {"agree": 2, "disagree": 0, "too_close_to_tell": 3}, "on_each_pair's_order": {"agree": 6, "disagree": 0, "too_close_to_tell": 4}}, "r²SCAN+rVV10 against rev-vdW-DF2": {"on_each_member's_sign": {"agree": 3, "disagree": 0, "too_close_to_tell": 2}, "on_each_pair's_order": {"agree": 7, "disagree": 0, "too_close_to_tell": 3}, "mean_difference": 0.02, "mean_absolute_difference_as_percent_of_the_mean_size": 29.3, "mean_absolute_difference_in_changes_between_members_as_percent_of_their_mean_size": 36.2}, "optB88-vdW against rev-vdW-DF2": {"on_each_member's_sign": {"agree": 3, "disagree": 0, "too_close_to_tell": 2}, "on_each_pair's_order": {"agree": 7, "disagree": 0, "too_close_to_tell": 3}, "mean_difference": 0.004, "mean_absolute_difference_as_percent_of_the_mean_size": 4.9, "mean_absolute_difference_in_changes_between_members_as_percent_of_their_mean_size": 6.4}, "RPBE against rev-vdW-DF2": {"on_each_member's_sign": {"agree": 2, "disagree": 0, "too_close_to_tell": 3}, "on_each_pair's_order": {"agree": 6, "disagree": 0, "too_close_to_tell": 4}, "mean_difference": 0.086, "mean_absolute_difference_as_percent_of_the_mean_size": 129.3, "mean_absolute_difference_in_changes_between_members_as_percent_of_their_mean_size": 176.6}}}]}